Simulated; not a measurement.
{"material": "P-6m2 NbN(10-11) on Pnma Ir₂Si(001)", "family": "joints between two conductors", "design": {"substrate": "Ir2Si", "film": "NbN P-6m2", "fit": 1}, "method": "One abrupt interface between two stoichiometric slabs in vacuum, at 0 K, with the film strained to the substrate. Indices are on the axes of each space group's standard setting. Each crystal was relaxed beforehand in r²SCAN+rVV10 in VASP. The learned potential PET-MAD ranked its faces and endings, and with D3 chose the arrangement, and but for magnetic metals and some other magnets set the film's thinning and inner displacements and each slab's far face, which DFT holds as they are. r²SCAN+rVV10 in our DFT code (PAW, 480 eV, dipole correction) relaxed up to 6 Å on each side of the interface, and the same atoms of each slab alone, for up to three pairs of endings. The values are those of the pair with the highest work of separation less the cost of its two cuts, which is the potential's less what the bare slabs gain in DFT.", "check_against_measurements": {"summary": "The works were compared with published values for 30 pairs. The 6 pairs of solid elements, whose values rest on estimated surface energies, were 0.27 J/m² off (root mean square), but the 24 of a metal on a carbide, nitride or boride, mostly measured as liquid drops and then raised by 28% (the median by which the solid metals' calculated surface energies exceed their liquids' measured surface tensions), were 1.3 J/m² too high on average, and their differences hardly beat predicting none (1.15 against 1.26 J/m²). The work functions of 41 faces, nearly all of elements, were 0.31 eV off, and 0.11 eV too low on average. Works between other compounds, and the distance, are unchecked. About a fifth of the library was added after this comparison: most of its magnets, ordered alloys and semimetals, every crystal of over 24 atoms, and those with Pr, Nd or a noble gas.", "properties": {"work of separation": {"bar": "missed, with an error in a change of 1.18 J/m², against a bar of 0.45 and 1.44 for predicting no change", "least_change_taken_as_resolved": "1.45 J/m²"}, "contact potential": {"bar": "missed, with an error in a change of 0.41 eV, against a bar of 0.30 and 0.82 for predicting no change", "least_change_taken_as_resolved": "0.45 eV"}}}, "warnings": ["Nothing tests how far the two crystals would react in time, or whether this interface could be grown. Other faces, endings or oxygen contents can give very different values."], "substrate": {"formula": "Ir2Si", "space_group": "Pnma", "lattice_lengths_A": [5.265, 3.976, 7.646], "face": "(001)", "cells_in_the_ending": 1, "outer_planes_before_relaxing": "IrSi, Ir at 1.0 Å, Ir at 1.7 Å, IrSi at 2.6 Å", "on_the_relaxed_bare_face": "each element's outermost atom lies at a depth of 0.0 Å for Ir and 0.1 Å for Si", "bare_work_function_eV": 5.11}, "film": {"formula": "NbN", "space_group": "P-6m2", "lattice_lengths_A": [2.948, 2.948, 2.873], "face": "(10-11)", "cells_in_the_ending": 1, "outer_planes_before_relaxing": "Nb, N at 0.3 Å, Nb at 1.9 Å, N at 2.2 Å", "on_the_relaxed_bare_face": "each element's outermost atom lies at a depth of 0.0 Å for Nb and 0.4 Å for N", "note": "The lattice lengths are the unstrained crystal's, and the bare levels the strained film's.", "bare_work_function_eV": 4.24}, "fit": "4 cells of NbN(10-11) on 2 of Ir₂Si(001), with [11-2-3] along [010], in 41.9 Å² and 104 atoms; the film is strained by −3.2% and −4.5% in the plane and +2.0% along its normal", "values": {"work_of_separation_J_per_m2": 4.49, "shortest_distance_across_A": 2.34, "contact_potential_eV": -0.87}, "standard_errors": {}, "definitions": {"work_of_separation_J_per_m2": "The energy to part the interface into two relaxed slabs, with the film still strained.", "shortest_distance_across_A": "The shortest distance between an atom of the substrate and one of the film.", "contact_potential_eV": "The film's work function less the substrate's, on the bare faces that join."}, "search": ["the learned potential PET-MAD, with D3's dispersion, relaxed 32 placings, and has a work of separation of 4.49 J/m² for this one", "Ir₂Si ends, before relaxing and in one cell of its face, in IrSi, Ir at 1.0 Å, Ir at 1.7 Å, IrSi at 2.6 Å", "NbN ends, before relaxing and in one cell of its face, in Nb, N at 0.3 Å, Nb at 1.9 Å, N at 2.2 Å"], "other_endings": [], "bonding": "shortest distance across 2.34 Å (N–Ir, the film's atom first); contacts within 1.17 times their covalent radii and 0.7 Å of both atoms' shortest: N–Ir 2.4 per nm² at 2.34 Å, Nb–Ir 19.1 per nm² at 2.54–3.44 Å, Nb–Si 11.9 per nm² at 2.63–3.08 Å", "structure": {"cell_A": [[3.976, 0.0, 0.0], [0.0, 10.529, 0.0], [0.0, 0.0, 40.96]], "symbols": "Ir Si Ir Ir Si Ir Ir Si Ir Ir Si Ir Ir Si Ir Ir Si Ir Ir Si Ir Ir Si Ir Ir Si Ir Ir Si Ir Ir Si Ir Ir Si Ir Ir Si Ir Ir Si Ir Ir Si Ir Ir Si Ir N Nb N Nb N Nb N Nb N Nb N Nb N Nb N Nb N Nb N Nb N Nb N Nb N Nb N Nb N Nb N Nb N Nb N Nb N Nb N Nb N Nb N Nb N Nb N Nb N Nb N Nb N Nb N Nb", "substrate_atoms": 48, "positions_from_the_learned_potential_A": [[1.0, 1.65, 6.56], [1.0, 4.06, 6.72], [2.99, 0.07, 7.33], [2.98, 2.78, 8.05], [0.99, 1.56, 8.9], [1.0, 4.4, 9.13], [2.98, 0.85, 10.18], [2.98, 3.7, 10.41], [1.0, 2.5, 11.19], [0.99, 5.14, 11.91], [2.98, 1.08, 12.67], [2.98, 3.48, 12.88], [0.99, 1.79, 14.01], [0.99, 4.18, 14.22], [2.98, 0.12, 14.98], [2.98, 2.74, 15.76], [0.98, 1.58, 16.58], [0.99, 4.4, 16.72], [2.97, 0.82, 17.87], [2.96, 3.74, 18.06], [0.97, 2.54, 18.91], [1.01, 5.23, 19.53], [3.03, 1.29, 20.21], [2.99, 3.61, 20.52], [1.0, 6.91, 6.56], [1.0, 9.32, 6.72], [2.99, 5.34, 7.33], [2.98, 8.05, 8.05], [0.99, 6.83, 8.9], [1.0, 9.66, 9.13], [2.98, 6.11, 10.18], [2.98, 8.96, 10.41], [1.0, 7.76, 11.19], [0.99, 10.4, 11.91], [2.98, 6.35, 12.67], [2.98, 8.74, 12.88], [0.99, 7.05, 14.01], [0.99, 9.45, 14.22], [2.98, 5.39, 14.98], [2.98, 8.04, 15.67], [1.0, 6.82, 16.48], [1.0, 9.72, 16.68], [2.99, 6.15, 17.75], [2.99, 8.94, 17.88], [1.0, 7.82, 18.81], [1.02, 0.02, 19.89], [2.99, 6.35, 20.18], [2.98, 8.78, 20.33], [2.95, 5.89, 34.4], [2.03, 4.03, 34.15], [1.07, 5.17, 32.53], [3.05, 5.92, 32.23], [3.1, 4.43, 30.59], [1.11, 5.19, 30.27], [1.16, 3.7, 28.65], [3.15, 4.45, 28.32], [2.21, 5.59, 26.69], [1.21, 3.72, 26.34], [0.29, 4.86, 24.71], [2.28, 5.61, 24.38], [2.36, 4.11, 22.7], [1.2, 2.21, 22.26], [1.96, 8.52, 34.4], [1.04, 6.67, 34.15], [0.08, 7.8, 32.53], [2.06, 8.55, 32.23], [2.1, 7.07, 30.59], [0.12, 7.82, 30.27], [0.17, 6.33, 28.65], [2.15, 7.09, 28.32], [1.21, 8.23, 26.72], [0.22, 6.34, 26.37], [3.26, 7.49, 24.8], [1.27, 8.25, 24.48], [1.35, 6.81, 22.91], [0.38, 4.95, 22.31], [0.96, 0.62, 34.4], [0.04, 9.3, 34.15], [3.06, 10.44, 32.53], [1.06, 0.66, 32.23], [1.11, 9.7, 30.59], [3.1, 10.45, 30.27], [3.15, 8.97, 28.65], [1.16, 9.72, 28.32], [0.21, 0.34, 26.71], [3.2, 8.99, 26.4], [2.25, 10.14, 24.8], [0.25, 0.36, 24.44], [0.34, 9.41, 22.99], [3.32, 7.55, 22.5], [3.95, 3.25, 34.4], [3.03, 1.4, 34.15], [2.06, 2.54, 32.53], [0.07, 3.29, 32.23], [0.12, 1.8, 30.59], [2.11, 2.56, 30.27], [2.16, 1.07, 28.65], [0.17, 1.82, 28.32], [3.2, 2.97, 26.69], [2.2, 1.1, 26.37], [1.25, 2.24, 24.71], [3.24, 2.98, 24.34], [3.27, 1.46, 22.88], [2.24, 10.14, 22.43]], "relaxed_positions_A": [[1.0, 1.65, 6.56], [1.0, 4.06, 6.72], [2.99, 0.07, 7.33], [2.98, 2.78, 8.05], [0.99, 1.56, 8.9], [1.0, 4.4, 9.13], [2.98, 0.85, 10.18], [2.98, 3.7, 10.41], [1.0, 2.5, 11.19], [0.99, 5.14, 11.91], [2.98, 1.08, 12.67], [2.98, 3.48, 12.88], [0.99, 1.79, 14.01], [0.99, 4.18, 14.22], [2.98, 0.12, 14.98], [2.98, 2.73, 15.75], [0.98, 1.57, 16.58], [1.0, 4.39, 16.71], [2.95, 0.82, 17.88], [2.97, 3.75, 18.08], [0.96, 2.55, 18.9], [1.02, 5.24, 19.54], [3.1, 1.35, 20.23], [2.97, 3.65, 20.55], [1.0, 6.91, 6.56], [1.0, 9.32, 6.72], [2.99, 5.34, 7.33], [2.98, 8.05, 8.05], [0.99, 6.83, 8.9], [1.0, 9.66, 9.13], [2.98, 6.11, 10.18], [2.98, 8.96, 10.41], [1.0, 7.76, 11.19], [0.99, 10.4, 11.91], [2.98, 6.35, 12.67], [2.98, 8.74, 12.88], [0.99, 7.05, 14.01], [0.99, 9.45, 14.22], [2.98, 5.39, 14.98], [2.98, 8.04, 15.67], [1.0, 6.82, 16.48], [0.99, 9.71, 16.69], [3.0, 6.15, 17.74], [2.99, 8.95, 17.88], [1.02, 7.83, 18.81], [1.1, 0.09, 20.01], [3.01, 6.37, 20.2], [3.04, 8.8, 20.33], [2.94, 5.87, 34.44], [2.02, 4.02, 34.19], [1.06, 5.16, 32.57], [3.04, 5.91, 32.27], [3.09, 4.42, 30.63], [1.1, 5.18, 30.31], [1.15, 3.69, 28.69], [3.14, 4.44, 28.37], [2.2, 5.58, 26.73], [1.2, 3.71, 26.38], [0.29, 4.85, 24.76], [2.27, 5.6, 24.42], [2.35, 4.1, 22.76], [1.22, 2.2, 22.31], [1.94, 8.51, 34.44], [1.03, 6.66, 34.19], [0.06, 7.79, 32.57], [2.04, 8.54, 32.27], [2.09, 7.06, 30.63], [0.11, 7.81, 30.31], [0.15, 6.32, 28.69], [2.14, 7.07, 28.37], [1.2, 8.22, 26.76], [0.21, 6.33, 26.41], [3.26, 7.49, 24.82], [1.27, 8.24, 24.5], [1.36, 6.8, 22.94], [0.39, 4.94, 22.33], [0.95, 0.61, 34.44], [0.03, 9.29, 34.19], [3.05, 10.42, 32.57], [1.05, 0.64, 32.27], [1.1, 9.69, 30.63], [3.09, 10.44, 30.31], [3.14, 8.95, 28.69], [1.15, 9.71, 28.37], [0.2, 0.33, 26.75], [3.19, 8.98, 26.43], [2.24, 10.13, 24.83], [0.24, 0.35, 24.47], [0.33, 9.41, 23.03], [3.31, 7.54, 22.53], [3.93, 3.24, 34.44], [3.01, 1.39, 34.19], [2.05, 2.53, 32.57], [0.06, 3.28, 32.27], [0.1, 1.79, 30.63], [2.09, 2.54, 30.31], [2.14, 1.06, 28.69], [0.15, 1.81, 28.37], [3.19, 2.96, 26.72], [2.19, 1.09, 26.41], [1.25, 2.24, 24.75], [3.24, 2.98, 24.39], [3.25, 1.46, 22.93], [2.25, 10.12, 22.47]], "largest_force_eV_per_A": 0.073}, "run_times": ["structure search with the learned potential PET-MAD and D3 (104 atoms): 163 s on 16 vCPUs (AMD EPYC).", "r²SCAN+rVV10 relaxation of a slab in our DFT code, 3 runs (48 to 104 atoms): 54 to 232 s each on 16 vCPUs (AMD EPYC, Intel Xeon).", "r²SCAN+rVV10 single point of a slab in our DFT code, 3 runs (48 to 104 atoms): 79 to 282 s each on 16 vCPUs (AMD EPYC)."]}